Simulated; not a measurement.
{"formula": "Ra2UO3N", "space_group": "Immm", "property": "orbital make-up of the electronic states", "method": {"name": "r²SCAN, with Löwdin's projections of the states", "program": "our DFT code", "known_error": "In our tests on 61 crystals, our DFT code and VASP agreed within 0.05 eV on a centre and 1 point on a share nine times in ten, but another choice of orbitals often changes a share by 10 to 60% of itself, and typically moves a centre by 0.1 eV, or by 0.3 for an early metal's d and 0.7 for a metal's p."}, "notes": ["Our DFT code projects the states on free atoms' orbitals, made orthogonal by Löwdin's method, and our own script averages over energy, so counts and shares are approximate.", "A shell's centre is the mean energy of the middle 80% of its filled states, over all its element's atoms, and its marks are the means around their 10% and 90% points. Its count includes its share of the bonds, so a formally empty shell has one too.", "What a shell has below the lowest energy that is counted, as in the 2s bands of N, O and F, is left out, so its count can be short.", "Energies are from the valence-band top, and states are counted down to −12 eV. A shell may have gaps between its marks, so its centre is a mean and needn't be a level. Weight in a distant band can pull a mark far out, and the centre too.", "In reality the 5f states of U are much changed by spin–orbit coupling and by correlation, which are left out, so their figures are only a rough guide.", "The shares of the highest filled and the lowest empty state are means over any states that are degenerate with them. Those within 0.3 eV can differ, since a flatter band nearby can outweigh that state.", "The rest of the states lies in shells that aren't named, such as most elements' outer s, or in no orbital, as between the atoms. Most metals' empty p shells aren't projected on, so their neighbours' counts and shares take in part of that weight.", "The empty d shell of Ra is projected on for the shares, and not for the counts.", "The d shells of Ra and U are wide enough to take in part of the neighbours' states, so their weight in the filled states can be too high.", "The remaining notes are on the crystal's structure and ground state.", "Nearly all the compounds of Ra from which the hull is built are copies of like elements' compounds, so a missing competing phase is likelier than usual.", "A partly filled 5f shell has several states in r²SCAN, and a calculation can end in one that is up to 0.1 eV per atom above the lowest, with another gap and another ranking of the magnetic orders.", "The ground state's moments on uranium are the spins alone, without the orbital moments that spin–orbit coupling brings. The real moments on uranium, and their order, may be quite different, or they may vanish.", "r²SCAN puts the filled 5f levels of uranium too high and the empty ones too low, so the real gap may be much wider than r²SCAN's, as it was by 1.5 to 2 eV in our tests of three dioxides.", "With spin–orbit coupling a gap in r²SCAN is usually too narrow, so it needn't be nearer the real one than the gap without.", "r²SCAN can choose the wrong magnetic order, or give one to a crystal that really has none."], "caution": "The crystal's structure or ground state is in some doubt; see the notes after the results.", "values": {"filled_shells": {"U 6d": {"electrons_per_atom": 1.8, "centre_eV": -4.28, "lower_mark_eV": -7.6, "upper_mark_eV": -2.6}, "U 5f": {"electrons_per_atom": 2.8, "centre_eV": -1.74, "lower_mark_eV": -4.1, "upper_mark_eV": 0.0}, "O 2p": {"electrons_per_atom": 5.0, "centre_eV": -3.7, "lower_mark_eV": -4.9, "upper_mark_eV": -2.5}, "N 2p": {"electrons_per_atom": 4.0, "centre_eV": -2.42, "lower_mark_eV": -4.1, "upper_mark_eV": -1.5}}, "shares_within_0.3_eV_of_the_valence_band_top_percent": {"U 5f": 98, "Ra 6d": 1, "the rest": 1}, "shares_within_0.3_eV_of_the_conduction_band_bottom_percent": {"U 5f": 79, "Ra 6d": 15, "O 2p": 2, "N 2p": 1, "U 6d": 1, "the rest": 3}, "shares_of_the_highest_filled_state_percent": {"U 5f": 98, "Ra 6d": 1, "the rest": 1}, "shares_of_the_lowest_empty_state_percent": {"U 5f": 70, "Ra 6d": 27, "N 2p": 1, "O 2p": 1, "the rest": 1}}, "structure": {"cell": {"a": 4.341, "b": 4.466, "c": 14.029}, "sites": [["Ra", "4i", 0, 0, 0.353], ["U", "2a", 0, 0, 0], ["O", "2d", 0.5, 0, 0.5], ["O", "4i", 0, 0, 0.1563], ["N", "2b", 0, 0.5, 0.5]], "relaxed_in": "r²SCAN", "starting_structure": "a guess, made by putting other elements into another crystal's structure, with its cell estimated from like compounds, by learned potentials and a fit to DFT's volumes"}, "ground_state": {"method": "r²SCAN", "program": "our DFT code", "energy_above_hull_meV_per_atom": 0, "magnetic_order": "antiferromagnetic"}, "notes_on_the_results": {"notes": ["The remaining notes are on the crystal's structure and ground state.", "One compound that might be among its lowest competing phases, Ra₁₇U₁₁O₄₂ (structure by analogy, space group P-1, with 70 atoms in its primitive cell), went uncalculated, so the energy above the hull may be too low."]}, "run_times": {"this_property": ["Our DFT code, r²SCAN single point with density of states, 2 runs (14 atoms, 100 k-points, 900-point k-mesh for the density of states, spin-polarised): 98 s to 1.8 min each on 16 vCPUs (Intel Xeon).", "Of these, the runs added for the analysis of the shells (methods run: r²SCAN) used 29 vCPU-minutes.", "Of these, the runs added for the analysis of the band edges (methods run: r²SCAN) used 26 vCPU-minutes.", "A calculation may also rest on runs that weren't added for it."]}}